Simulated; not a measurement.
{"formula": "Hf4ZrRu5", "space_group": "P4/mmm", "property": "orbital make-up of the electronic states", "method": {"name": "r²SCAN, with Löwdin's projections of the states", "program": "our DFT code", "known_error": "In our tests on 61 crystals, our DFT code and VASP agreed within 0.05 eV on a centre and 1 point on a share nine times in ten, but another choice of orbitals often changes a share by 10 to 60% of itself, and typically moves a centre by 0.1 eV, or by 0.3 for an early metal's d and 0.7 for a metal's p."}, "notes": ["Our DFT code projects the states on free atoms' orbitals, made orthogonal by Löwdin's method, and our own script averages over energy, so counts and shares are approximate.", "A shell's centre is the mean energy of the middle 80% of its filled states, over all its element's atoms, and its marks are the means around their 10% and 90% points. Its count includes its share of the bonds, so a formally empty shell has one too.", "Energies are from the Fermi level, and states are counted down to −12 eV, or −17 for Hf 5d and Zr 4d. A shell may have gaps between its marks, so its centre is a mean and needn't be a level. Weight in a distant band can pull a mark far out, and the centre too.", "Densities of states are of both spins, and are converged to about 5%, except beside narrow peaks and in dips. Those at the Fermi level are averaged over about 0.1 eV, so beside a steep edge they take in its tail.", "The rest of the states lies in shells that aren't named, such as most elements' outer s, or in no orbital, as between the atoms. Most metals' empty p shells aren't projected on, so their neighbours' counts and shares take in part of that weight.", "These states are calculated without spin–orbit coupling, which would split Hf 5d."], "structure": {"cell": {"a": 3.236, "c": 16.178}, "sites": [["Hf", "2g", 0, 0, 0.2007], ["Hf", "2g", 0, 0, 0.4002], ["Zr", "1a", 0, 0, 0], ["Ru", "1d", 0.5, 0.5, 0.5], ["Ru", "2h", 0.5, 0.5, 0.1016], ["Ru", "2h", 0.5, 0.5, 0.3008]], "relaxed_in": "r²SCAN", "starting_structure": "a calculated one from the Alexandria database"}, "values": {"filled_shells": {"Hf 5d": {"electrons_per_atom": 2.8, "centre_eV": -3.12, "lower_mark_eV": -4.8, "upper_mark_eV": -1.3}, "Zr 4d": {"electrons_per_atom": 2.9, "centre_eV": -3.01, "lower_mark_eV": -4.6, "upper_mark_eV": -1.2}, "Ru 4d": {"electrons_per_atom": 7.4, "centre_eV": -2.91, "lower_mark_eV": -4.5, "upper_mark_eV": -1.6}}, "states_at_the_fermi_level_per_eV_per_atom": 0.18, "mean_states_per_eV_per_atom_in_ranges_from_the_fermi_level": {"−1.5 to 0 eV": 0.4, "−0.3 to 0 eV": 0.19, "0 to 0.3 eV": 0.21, "0 to 1.5 eV": 0.81}, "shares_at_the_fermi_level_percent": {"Hf 5d": 35, "Ru 4d": 31, "Zr 4d": 12, "the rest": 22}, "states_at_the_fermi_level_per_eV_per_atom_of_its_element": {"Hf 5d": 0.16, "Zr 4d": 0.22, "Ru 4d": 0.11}}, "ground_state": {"method": "r²SCAN", "program": "our DFT code", "energy_above_hull_meV_per_atom": 1, "magnetic_order": "none"}, "notes_on_the_results": {"notes": ["Within 1.5 eV of the Fermi level the density of states, per eV and atom and averaged over about 0.1 eV, is highest (1.27) at the lower end of that range. Within 1.5 eV of the Fermi level it is lowest (0.18) at −0.05 eV."]}, "run_times": {"this_property": ["Our DFT code, r²SCAN single point with density of states (10 atoms, 363 k-points, 1,600-point k-mesh for the density of states): 24 s on 16 vCPUs (AMD EPYC)."]}}